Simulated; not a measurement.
{"formula": "KFe2Se3", "space_group": "Cmcm", "property": "lattice thermal conductivity", "of": {"temperature_K": 300}, "method": {"name": "the phonons' Boltzmann equation with three-phonon, four-phonon and isotope scattering but none by spins, and wave-like tunnelling between branches, on forces from r²SCAN", "program": "The DFT code, phono3py 4.13 and FourPhonon 1.3, with our own scripts for the force constants", "known_error": "In our test of r²SCAN near 300 K on 7 crystals with such strongly damped phonons, it was typically a factor of 1.4 from the measured value, and mostly too low. None of those was a metal or a magnet, or held hydrogen."}, "notes": ["The crystal is taken as perfectly ordered, and any mixing of its elements on one kind of site, as in a solid solution, would usually lower the conductivity, and greatly if their masses differ widely.", "The conductivity is a mean over directions, for the perfect lattice as it is at 0 K, whether or not that survives to this temperature.", "The force constants were fitted to the forces in 58 randomly displaced supercells, with Born charges found by perturbation theory with PBEsol+U, on the crystal as relaxed in that, with a U of 3.5 eV on Fe.", "The strongest bonds set the cubic forces' share, which says little of a loosely held atom.", "The carriers' medians are weighted by the heat that each mode carries, and that of the free path needn't be the product of the other two. These medians follow whichever modes still carry the heat, so more scattering can raise them.", "The carriers' speed along a direction is only its part that way, and the figures that name no direction are of the mean.", "Branches are counted from the lowest at each wavevector.", "The phonons' mesh has 770 wavevectors, and a listed mode's share of the heat is that of all its equivalent wavevectors together. The modes nearest Γ also stand for the longer waves that the mesh misses, so their shares, and those of the lowest frequencies, depend on the mesh. The four-phonon rates are sampled at random, so the lifetime and share of a mode that is scattered mostly that way can be far off.", "Tunnelling between branches is in the conductivity, and is left out of the shares of the heat and of the medians.", "An element's sites are numbered in the order in which the structure lists them.", "The heat capacity and the diffusivity too are the vibrations' alone.", "Wavevectors q are in the reciprocal axes of the conventional cell. After ≡ comes the shortest equivalent one.", "The remaining notes are on the crystal's structure and ground state.", "r²SCAN can choose the wrong magnetic order, or give one to a crystal that really has none."], "caution": "Some of these results are doubtful; see the notes after them.", "values": {"conductivity_W_per_m_K": 0.58, "conductivity_by_axis_W_per_m_K": {"a": 0.26, "b": 0.17, "c": 1.3}, "isotopically_pure_conductivity_W_per_m_K": 0.59, "conductivity_in_100_nm_grains_W_per_m_K": 0.55, "conductivity_by_axis_within_one_100_nm_grain_W_per_m_K": {"a": 0.24, "b": 0.16, "c": 1.2}, "frequency_below_which_heat_is_carried_in_100_nm_grains_cm-1": {"50%": 89, "90%": 252}, "percent_of_heat_by_the_lowest_three_branches_in_100_nm_grains": 28, "lattice_thermal_diffusivity_mm2_per_s": 0.38, "isochoric_heat_capacity_MJ_per_m3_K": 1.51, "heat_carriers": {"median_free_path_nm": 2.6, "median_speed_km_per_s": 1.3, "median_lifetime_ps": 2.0, "percent_of_heat_capacity_that_carries_half_the_heat": 4.5}, "heat_carriers_along_the_best_direction": {"median_speed_km_per_s": 1.1, "median_lifetime_ps": 1.9, "percent_of_heat_capacity_that_carries_half_the_heat": 5.0}, "heat_carriers_along_the_worst_direction": {"median_speed_km_per_s": 1.0, "median_lifetime_ps": 4.4, "percent_of_heat_capacity_that_carries_half_the_heat": 0.19}, "frequency_below_which_heat_is_carried_cm-1": {"50%": 79, "90%": 250}, "percent_of_heat_by_frequency_cm-1": {"0 to 50": 42, "50 to 100": 16, "100 to 150": 17, "150 to 200": 9, "200 to 250": 6, "250 to 300": 8, "over 300": 2}, "percent_of_heat_by_branch": {"1": 9, "2": 16, "3": 4, "4": 13, "5": 0, "6": 2, "7 to 36": 55}, "modes_that_carry_the_most_heat": [{"branch": 4, "at": "q = (0, 1/5, 1/11)", "equivalent_wavevectors": 4, "frequency_cm-1": 22, "speed_km_per_s": 3.4, "lifetime_ps": 12, "percent_of_heat": 3.4}, {"branch": 2, "at": "q = (1/7, 1/5, 0)", "equivalent_wavevectors": 4, "frequency_cm-1": 10, "speed_km_per_s": 1.3, "lifetime_ps": 28, "percent_of_heat": 1.1}, {"branch": 3, "at": "q = (1/7, 0, 0)", "equivalent_wavevectors": 2, "frequency_cm-1": 14, "speed_km_per_s": 2.6, "lifetime_ps": 12, "percent_of_heat": 1.1}, {"branch": 2, "at": "q = (0, 1/5, 1/11)", "equivalent_wavevectors": 4, "frequency_cm-1": 13, "speed_km_per_s": 1.8, "lifetime_ps": 14, "percent_of_heat": 1.1}, {"branch": 2, "at": "q = (1/7, 1/5, 1/11)", "equivalent_wavevectors": 8, "frequency_cm-1": 17, "speed_km_per_s": 1.7, "lifetime_ps": 8.6, "percent_of_heat": 1.1}, {"branch": 2, "at": "q = (1/7, 0, 1/11)", "equivalent_wavevectors": 4, "frequency_cm-1": 14, "speed_km_per_s": 1.8, "lifetime_ps": 14, "percent_of_heat": 1.1}, {"branch": 1, "at": "q = (0, 0, 1/11)", "equivalent_wavevectors": 2, "frequency_cm-1": 6, "speed_km_per_s": 1.1, "lifetime_ps": 44, "percent_of_heat": 0.8}, {"branch": 4, "at": "q = (1/7, 1/5, 2/11)", "equivalent_wavevectors": 8, "frequency_cm-1": 41, "speed_km_per_s": 3.3, "lifetime_ps": 1.8, "percent_of_heat": 0.7}], "heat_capacity_weighted_anharmonic_linewidth_percent_of_frequency": 8.0, "that_linewidth_without_four_phonon_scattering_percent": 3.6, "cubic_forces_at_classical_thermal_displacements_percent_of_harmonic": 22, "four_phonon_percent_of_heat_carrying_phonons_scattering": 34, "tunnelling_percent_of_conductivity": 19}, "structure": {"cell": {"a": 9.346, "b": 11.753, "c": 5.694}, "sites": [["K", "4c", 0, 0.1664, 0.25], ["Fe", "8e", 0.355, 0, 0], ["Se", "4c", 0, 0.6227, 0.25], ["Se", "8g", 0.2185, 0.8849, 0.25]], "relaxed_in": "r²SCAN", "starting_structure": "a calculated one from the Materials Project"}, "ground_state": {"method": "r²SCAN", "program": "dft", "energy_above_hull_meV_per_atom": 0, "magnetic_order": "antiferromagnetic"}, "notes_on_the_results": {"notes": ["The forces are those of the antiferromagnetic state that was calculated, at 0 K. Its spins then have less symmetry than the crystal, so the fit averages the force constants over their domains, and misses the harmonic forces by 0.4%. Heat that the spins carry is left out, and so is their scattering of phonons. That scattering would lower the lattice's part, above all where the spins are disordered. In our test at 300 K, MnF₂, MnO and MnTe, and NiO and Fe₂O₃ with a U, came out at 0.7 to 1.4 times their measured conductivities, but Cr₂O₃ at 3.4 times.", "The conductivity would be 74% higher without four-phonon scattering, and 2% lower in the relaxation-time approximation. The rise without four-phonon scattering is more than those collisions' share suggests, partly since it rests on modes with little other scattering, which are sampled coarsely.", "Our own correction for the longest sound waves, which phono3py's mesh samples poorly, gives 4% of the conductivity.", "The grains' walls are taken to scatter every phonon. The conductivity in grains includes 0.11 W/(m K) of tunnelling, which was calculated again with the walls' scattering added to the modes' widths. The values by axis within one grain include tunnelling.", "Tunnelling isn't calculated again for the mean values without four-phonon scattering and with one isotope of each element, but is held at 0.11 W/(m K).", "By the fitted force constants, the lowest optical mode at Γ is 19 cm⁻¹, with 89% of its kinetic energy on Se (79% on Se2) and 11% on Fe; and the lowest mode of the waves that double the cell, at the zone-boundary point q = (1, 0, 0) ≡ (0, 1, 0), is 18 cm⁻¹, with 89% of its kinetic energy on Se (83% on Se2). Under 40 cm⁻¹ the fit can be off by tens of cm⁻¹, and can hide a weak instability. A mode can be low because its atoms are heavy, so these shares needn't show which atom is held most loosely.", "At 300 K its phonons are strongly damped. Heat then also shifts their frequencies, which is left out, and can change the value by a third or more.", "A separate calculation of its harmonic spectrum, by frozen waves, found no imaginary mode at its own wavevectors.", "The remaining notes are on the crystal's structure and ground state.", "Without a U, the gap in r²SCAN of a compound with moments on an open d shell can be several times too narrow."]}, "run_times": {"this_property": ["Drawing of randomly displaced supercells: 2 s on 4 vCPUs (AMD EPYC).", "r²SCAN single point, 62 runs (spin-polarised): from 22 s (96 atoms, 2 k-points) to 2.3 min (120 atoms, 6 k-points) on 16 vCPUs (AMD EPYC), summing to 75 min.", "PBEsol+U single point (24 atoms, 18 k-points, spin-polarised): 29 s on 4 vCPUs (AMD EPYC).", "PBEsol+U single point (24 atoms, 64 k-points, spin-polarised): 18 s on 16 vCPUs (AMD EPYC).", "PBEsol+U relaxation, 2 runs (24 atoms, spin-polarised): 17 s (36 k-points, 2 steps) and 19 s (18 k-points, 6 steps) on 16 vCPUs (AMD EPYC).", "PBEsol+U single point with band energies, 3 runs (24 atoms, 64 k-points, spin-polarised): from 27 s (bands at 16 k-points) to 69 s (bands at 93 k-points) on 16 vCPUs (AMD EPYC), summing to 2.1 min.", "PBEsol+U DFPT permittivity and Born charges with their ground state (24 atoms, 50 k-points, further k-points of its own for the field's response, spin-polarised): 3.6 min on 16 vCPUs (AMD EPYC).", "phono3py and FourPhonon, phonon Boltzmann transport with three-phonon scattering and randomly sampled four-phonon processes, after a fit of force constants to given forces (12 atoms, 770 three-phonon q-points): 3.5 min on 16 vCPUs (AMD EPYC).", "Together these used 23 vCPU-hours."]}}